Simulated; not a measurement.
{"formula": "Li4PdCd", "space_group": "Cmcm", "property": "orbital make-up of the electronic states", "method": {"name": "r²SCAN, with Löwdin's projections of the states", "program": "our DFT code", "known_error": "In our tests on 61 crystals, our DFT code and VASP agreed within 0.05 eV on a centre and 1 point on a share nine times in ten, but another choice of orbitals often changes a share by 10 to 60% of itself, and typically moves a centre by 0.1 eV, or by 0.3 for an early metal's d and 0.7 for a metal's p."}, "notes": ["Our DFT code projects the states on free atoms' orbitals, made orthogonal by Löwdin's method, and our own script averages over energy, so counts and shares are approximate.", "A shell's centre is the mean energy of the middle 80% of its filled states, over all its element's atoms, and its marks are the means around their 10% and 90% points. Its count includes its share of the bonds, so a formally empty shell has one too.", "In our tests against measurement (in arXiv:1505.05245 and arXiv:2007.11150), r²SCAN put the d states of Zn and Cd 1.6 to 3.2 eV too high.", "Energies are from the Fermi level, and states are counted down to −12 eV, or −17 for Cd 4d. A shell may have gaps between its marks, so its centre is a mean and needn't be a level. Weight in a distant band can pull a mark far out, and the centre too.", "Densities of states are of both spins, and are converged to about 5%, except beside narrow peaks and in dips. Those at the Fermi level are averaged over about 0.1 eV, so beside a steep edge they take in its tail."], "caution": "Some of these results are doubtful; see the notes after them.", "values": {"filled_shells": {"Pd 4d": {"electrons_per_atom": 9.7, "centre_eV": -2.64, "lower_mark_eV": -3.1, "upper_mark_eV": -2.1}, "Cd 4d": {"electrons_per_atom": 10.0, "centre_eV": -8.99, "lower_mark_eV": -9.1, "upper_mark_eV": -8.9}}, "states_at_the_fermi_level_per_eV_per_atom": 0.34, "mean_states_per_eV_per_atom_in_ranges_from_the_fermi_level": {"−1.5 to 0 eV": 0.27, "−0.3 to 0 eV": 0.31, "0 to 0.3 eV": 0.39, "0 to 1.5 eV": 0.34}, "shares_at_the_fermi_level_percent": {"Pd 4d": 7, "the rest": 92}, "states_at_the_fermi_level_per_eV_per_atom_of_its_element": {"Pd 4d": 0.15, "Cd 4d": 0.008}}, "structure": {"cell": {"a": 5.509, "b": 15.46, "c": 4.44}, "sites": [["Li", "8g", 0.2298, 0.0419, 0.25], ["Li", "8g", 0.2437, 0.208, 0.25], ["Pd", "4c", 0, 0.8737, 0.25], ["Cd", "4c", 0, 0.3781, 0.25]], "relaxed_in": "r²SCAN", "starting_structure": "a calculated one from the Alexandria database"}, "ground_state": {"method": "r²SCAN", "program": "our DFT code", "energy_above_hull_meV_per_atom": 6, "magnetic_order": "none"}, "notes_on_the_results": {"notes": ["Within 1.5 eV of the Fermi level the density of states, per eV and atom and averaged over about 0.1 eV, is highest (0.41) at +0.60 eV. Within 1.5 eV of the Fermi level it is lowest (0.19) at the lower end of that range.", "The rest of the states lies in shells that aren't named, such as most elements' outer s, or in no orbital, as between the atoms. At the Fermi level it is so large that the named shells are a poor description. Most metals' empty p shells aren't projected on, so their neighbours' counts and shares take in part of that weight."]}, "run_times": {"this_property": ["Our DFT code, r²SCAN single point with density of states (12 atoms, 392 k-points, 2,535-point k-mesh for the density of states): 30 s on 16 vCPUs (Intel Xeon)."]}}